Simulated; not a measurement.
{"formula": "Y4SnAsSe2", "space_group": "P2/m", "property": "orbital make-up of the electronic states", "method": {"name": "r²SCAN+rVV10, with Löwdin's projections of the states", "program": "our DFT code", "known_error": "In our tests on 61 crystals, our DFT code and VASP agreed within 0.05 eV on a centre and 1 point on a share nine times in ten, but another choice of orbitals often changes a share by 10 to 60% of itself, and typically moves a centre by 0.1 eV, or by 0.3 for an early metal's d and 0.7 for a metal's p."}, "notes": ["Our DFT code projects the states on free atoms' orbitals, made orthogonal by Löwdin's method, and our own script averages over energy, so counts and shares are approximate.", "A shell's centre is the mean energy of the middle 80% of its filled states, over all its element's atoms, and its marks are the means around their 10% and 90% points. Its count includes its share of the bonds, so a formally empty shell has one too.", "Energies are from the Fermi level, and states are counted down to −17 eV. A shell may have gaps between its marks, so its centre is a mean and needn't be a level. Weight in a distant band can pull a mark far out, and the centre too.", "Densities of states are of both spins, and are converged to about 5%, except beside narrow peaks and in dips. Those at the Fermi level are averaged over about 0.1 eV, so beside a steep edge they take in its tail.", "The rest of the states lies in shells that aren't named, such as most elements' outer s, or in no orbital, as between the atoms. Most metals' empty p shells aren't projected on, so their neighbours' counts and shares take in part of that weight.", "The d shell of Y is wide enough to take in part of the neighbours' states, so its weight in the filled states and at the Fermi level can be too high.", "These states are calculated without spin–orbit coupling, which would split Se 4p and Sn 5p."], "values": {"filled_shells": {"Y 4d": {"electrons_per_atom": 2.0, "centre_eV": null, "lower_mark_eV": null, "upper_mark_eV": -0.7}, "Sn 5s": {"electrons_per_atom": 1.3, "centre_eV": -7.58, "lower_mark_eV": -8.0, "upper_mark_eV": -6.0}, "Sn 5p": {"electrons_per_atom": 3.2, "centre_eV": -1.85, "lower_mark_eV": -3.8, "upper_mark_eV": -1.0}, "As 4s": {"electrons_per_atom": 1.5, "centre_eV": -11.26, "lower_mark_eV": -11.4, "upper_mark_eV": -10.8}, "As 4p": {"electrons_per_atom": 4.0, "centre_eV": -3.15, "lower_mark_eV": -4.3, "upper_mark_eV": -2.2}, "Se 4p": {"electrons_per_atom": 4.7, "centre_eV": -4.77, "lower_mark_eV": -5.7, "upper_mark_eV": -3.5}}, "states_at_the_fermi_level_per_eV_per_atom": 0.24, "mean_states_per_eV_per_atom_in_ranges_from_the_fermi_level": {"−1.5 to 0 eV": 0.28, "−0.3 to 0 eV": 0.23, "0 to 0.3 eV": 0.32, "0 to 1.5 eV": 0.47}, "shares_at_the_fermi_level_percent": {"Y 4d": 78, "Sn 5p": 8, "Se 4p": 5, "As 4p": 3, "the rest": 5}, "states_at_the_fermi_level_per_eV_per_atom_of_its_element": {"Y 4d": 0.37, "Sn 5s": 0.002, "Sn 5p": 0.15, "As 4s": 0.002, "As 4p": 0.058, "Se 4p": 0.053}}, "structure": {"cell": {"a": 7.206, "b": 4.16, "c": 7.237, "beta": 109.47}, "sites": [["Y", "2m", 0.2422, 0, 0.7415], ["Y", "2n", 0.2489, 0.5, 0.2563], ["Sn", "1a", 0, 0, 0], ["As", "1f", 0, 0.5, 0.5], ["Se", "1e", 0.5, 0.5, 0], ["Se", "1g", 0.5, 0, 0.5]], "relaxed_in": "r²SCAN+rVV10", "starting_structure": "a calculated one from the Alexandria database"}, "ground_state": {"method": "r²SCAN+rVV10", "program": "our DFT code", "energy_above_hull_meV_per_atom": 24, "magnetic_order": "none"}, "notes_on_the_results": {"notes": ["Part of Y 4d lies far down, among the s bands, which pull its lower mark down to −8.9 eV, and can pull its centre too, which comes out at −3.26 eV, so neither is given as a value.", "Within 1.5 eV of the Fermi level the density of states, per eV and atom and averaged over about 0.1 eV, is highest (0.75) at the upper end of that range. Within 1.5 eV of the Fermi level it is lowest (0.11) at −0.50 eV."]}, "run_times": {"this_property": ["Our DFT code, r²SCAN+rVV10 single point with density of states (8 atoms, 270 k-points, 1,600-point k-mesh for the density of states): 34 s on 16 vCPUs (AMD EPYC)."]}}